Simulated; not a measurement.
{"formula": "Pt8Zn", "space_group": "I4/mmm", "property": "orbital make-up of the electronic states", "method": {"name": "r²SCAN, with Löwdin's projections of the states", "program": "our DFT code", "known_error": "In our tests on 61 crystals, our DFT code and VASP agreed within 0.05 eV on a centre and 1 point on a share nine times in ten, but another choice of orbitals often changes a share by 10 to 60% of itself, and typically moves a centre by 0.1 eV, or by 0.3 for an early metal's d and 0.7 for a metal's p."}, "notes": ["Our DFT code projects the states on free atoms' orbitals, made orthogonal by Löwdin's method, and our own script averages over energy, so counts and shares are approximate.", "A shell's centre is the mean energy of the middle 80% of its filled states, over all its element's atoms, and its marks are the means around their 10% and 90% points. Its count includes its share of the bonds, so a formally empty shell has one too.", "In our tests against measurement (in arXiv:1505.05245 and arXiv:2007.11150), r²SCAN put the d states of Zn and Cd 1.6 to 3.2 eV too high.", "Energies are from the Fermi level, and states are counted down to −12 eV, or −17 for Zn 3d. A shell may have gaps between its marks, so its centre is a mean and needn't be a level. Weight in a distant band can pull a mark far out, and the centre too.", "Densities of states are of both spins, and are converged to about 5%, except beside narrow peaks and in dips. Those at the Fermi level are averaged over about 0.1 eV, so beside a steep edge they take in its tail.", "The rest of the states lies in shells that aren't named, such as most elements' outer s, or in no orbital, as between the atoms. Most metals' empty p shells aren't projected on, so their neighbours' counts and shares take in part of that weight.", "These states are calculated without spin–orbit coupling, which would split Pt 5d."], "structure": {"cell": {"a": 8.316, "c": 3.918}, "sites": [["Pt", "8h", 0.3366, 0.3366, 0], ["Pt", "8i", 0.3296, 0, 0], ["Zn", "2a", 0, 0, 0]], "relaxed_in": "r²SCAN", "starting_structure": "a calculated one from the Open Quantum Materials Database"}, "values": {"filled_shells": {"Pt 5d": {"electrons_per_atom": 9.0, "centre_eV": -3.37, "lower_mark_eV": -6.1, "upper_mark_eV": -0.7}, "Zn 3d": {"electrons_per_atom": 10.0, "centre_eV": -7.16, "lower_mark_eV": -7.5, "upper_mark_eV": -5.7}}, "states_at_the_fermi_level_per_eV_per_atom": 0.86, "mean_states_per_eV_per_atom_in_ranges_from_the_fermi_level": {"−1.5 to 0 eV": 1.21, "−0.3 to 0 eV": 0.85, "0 to 0.3 eV": 0.97, "0 to 1.5 eV": 0.49}, "shares_at_the_fermi_level_percent": {"Pt 5d": 92, "the rest": 8}, "states_at_the_fermi_level_per_eV_per_atom_of_its_element": {"Pt 5d": 0.89, "Zn 3d": 0.008}}, "ground_state": {"method": "r²SCAN", "program": "our DFT code", "energy_above_hull_meV_per_atom": 10, "magnetic_order": "none"}, "notes_on_the_results": {"notes": ["Within 1.5 eV of the Fermi level the density of states, per eV and atom and averaged over about 0.1 eV, is highest (1.61) at −0.70 eV. Within 1.5 eV of the Fermi level it is lowest (0.21) at the upper end of that range."]}, "run_times": {"this_property": ["Our DFT code, r²SCAN single point with density of states (9 atoms, 10×10×10 k-mesh, 19×19×19 k-mesh for the density of states): 35 s on 16 vCPUs (AMD EPYC)."]}}